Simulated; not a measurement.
{"formula": "Ga8As7P", "space_group": "F-43m", "property": "vacancy", "of": {"defect": "Ga vacancy", "site": ["Ga", "16e", 0.1251, 0.1251, 0.1251], "charge": 0}, "method": {"name": "r²SCAN supercell, relaxed in a fixed cell", "program": "dft", "known_error": "In 25 pure metals the vacancy's energy was 0.3 eV from the measured one on average and up to 1.1 eV off, and five vacancies other than O's in compounds with a gap were 0.2 to 1.1 eV too low; no alloy or metallic compound was checked, and of magnetic compounds only two oxides, whose O vacancies were 0.3 and 0.9 eV too high."}, "notes": ["It is in a supercell of 64 atoms that repeats every 11.3 Å.", "In the compound the chemical potential of Ga is at most its element's, and wherever it is lower, the vacancy costs less by as much.", "The search can miss a lower form, in which a neighbouring anion moves into the empty site. Our studies of charges, which also began from that form, put 8 of 47 such vacancies 0.3 to 1.2 eV lower when neutral.", "This functional tends to spread holes that may really be localised, with a distortion and a deep level, and no starting structure was made to localise a single one.", "Only the neutral defect was calculated, though in a crystal with a gap a charged one may cost less.", "An element's sites are numbered in the order in which the structure lists them.", "The remaining notes are on the crystal's structure and ground state.", "The gap in r²SCAN is typically 20 to 30% too narrow, by our tests."], "caution": "Some of these results are doubtful; see the notes after them.", "values": {"formation_energy_with_its_atom_put_in_its_element_eV": 3.7, "the_same_with_no_atom_moved_eV": 4.03, "element_as": "α-Ga (space group Cmce)", "change_of_net_moment_muB": null}, "structure": {"cell": {"a": 11.278}, "sites": [["Ga", "16e", 0.1251, 0.1251, 0.1251], ["Ga", "16e", 0.6227, 0.6227, 0.6227], ["As", "4a", 0, 0, 0], ["As", "24g", -0.0001, 0.25, 0.25], ["P", "4b", 0.5, 0.5, 0.5]], "relaxed_in": "r²SCAN", "starting_structure": "an ordered model of a disordered alloy, made by putting other elements into a structure from the Materials Project or the Crystallography Open Database and relaxing it with the learned potential PET-OMat"}, "ground_state": {"method": "r²SCAN", "program": "dft", "energy_above_hull_meV_per_atom": 3, "magnetic_order": "none"}, "notes_on_the_results": {"notes": ["Of the sites that DFT relaxed, the cheapest is Ga1. The energy with no atom moved is rough, since it adds the gain by relaxing as found on the relaxation's coarser k-points.", "Relaxing moves the nearest atoms: 4 As by 0.24 Å inwards.", "It has no moment in this cell, where both spins share an odd number of electrons equally, though a lone vacancy would have at least one unpaired. The crystal's gap in r²SCAN is 1.10 eV, and the vacancy leaves 3.0 holes in the valence band or near it. Electrons or holes crowd the band of so small a cell, and an estimate of that, 0.07 eV, has been taken off the energy.", "The final run's finer k-points raised the vacancy's energy by 0.32 eV, which is included. A learned potential (PET-OMat) gave DFT its first guesses, and found no other low minimum by pushing the atoms around this vacancy. Four further starting structures for DFT had a new bond between two of the vacancy's anions. Those gave no clearly lower form. Also relaxed: Ga2, 0.21 eV higher (its largest move is As's 0.22 Å)."]}, "run_times": {"this_property": ["The learned potential PET-OMat, relaxations of a supercell with a vacancy (63 atoms, 2 defect positions): 25 s on 16 vCPUs (Intel Xeon).", "r²SCAN relaxation in a fixed cell, 13 runs (4 k-points): from 20 s (64 atoms, 4 steps) to 52 s (63 atoms, spin-polarised, 4 steps) on 16 vCPUs (AMD EPYC), summing to 7.8 min.", "r²SCAN single point, 16 runs (63 atoms, spin-polarised): from 21 s (4 k-points) to 2.3 min (3×3×3 k-mesh) on 16 vCPUs (AMD EPYC), summing to 11 min.", "r²SCAN single point, 2 runs (16 atoms): 7 s (16 k-points) and 14 s (108 k-points) on 4 vCPUs (AMD EPYC).", "Together these used 5.2 vCPU-hours.", "Its runs, timed or not, include those on the perfect crystal, but not any shared ones behind its element's energy."]}}